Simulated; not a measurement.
{"material": "YZnSn", "space_group": "P6_3/mmc (194)", "method": "Plane-wave PAW DFT in our DFT code, on a perfect, fully ordered crystal, which may really be disordered, or stable only at another pressure or temperature. The main method, r²SCAN, relaxed it at 0 K within its space group, and searched its primitive cell for a lower electronic or magnetic state. Its Fermi surface is in r²SCAN, PBEsol, LAK (the meta-GGA of Lebeda, Aschebrock and Kümmel), HSE06 and r²SCAN with spin–orbit coupling, all from that structure and any moments, with no further search. Spin–orbit coupling is left out unless it's named. The interpolated bands were cut into sheets at a row of energies, for a thermal mean at 295 K, and Chambers's formula was summed over the electrons' semiclassical orbits on them, without magnetic breakdown. Except in any section on phonons, the scattering isn't calculated. Every state is assumed to have either the same mean free path λ or the same relaxation time, whose size then cancels from the weak-field Hall coefficient. In r²SCAN with spin–orbit coupling the sheets are the program's coarser ones, since the run with the usual ones failed. The Hall tensors for assumed scattering in r²SCAN with spin–orbit coupling, at 295 K, and any bands' parts of them, come instead from further runs, in which our own code summed the weak-field limit of Chambers's formula over the sheets' triangles, with no orbits. Those sheets were cut at the usual accuracy, though in r²SCAN with spin–orbit coupling without the program's optional refinement.", "definitions": "The Hall tensor R is that of E = (R B) × J, and is negative for electrons. Its mean is a third of its trace. The Hall density is 1/|eR|, from that mean, and counts the carriers only for a single round pocket. ρλ is the resistivity times an equal path, and its mean is that of the mean conductivity. The Hall mobility is the size of the mean R over the mean resistivity, so in an anisotropic metal it mixes directions. It's left out where the anisotropy is extreme, or puts it above the mobility for every choice of axes. The ballistic conductance is per area of the named plane. x lies along a, y in the plane of a and b, and z at right angles to both.", "tests": "Our tests, as shares of a Hall tensor's largest component (or of 0.5e-10 m³/C, if that is more), for assumed scattering: in the main method, finer meshes and sheets moved about 4,000 metals' tensors at 0 K by a median 0.3%, about one in 100 by over 10%, and the worst by 56%. Our own sum over the triangles stands in for the orbits where the usual sheets failed, where ρλ differs over tenfold between directions, or where the tensors at 0 and 295 K lie very far apart. In PBEsol, VASP with BoltzTraP2 repeated 131 cells of up to 8 atoms within a median 2.5% for equal paths and 5% for equal times, though a tenth were over about 20% off, and the worst 73%. The finer settings moved the mean transverse magnetoresistance at 100 T nm by a median 0.3% of itself and up to 20%, where it's over 0.001%. HSE06's k-mesh is twice as coarse as the others', and neither it nor the phonons' meshes were tested.", "lab_check": "Our Hall coefficients missed their lab check, which was fixed beforehand for equal paths. In 15 nonmagnetic compounds at room temperature, two of them silicides and none an aluminide, the main method's differed from the measured ones by a median 59%, with one sign wrong, and 5 of 14 elements' signs were wrong too. For equal times the compounds' differed by 57%, with no sign wrong. With the phonons' own scattering they differed by 39%, with no sign wrong, in the 14 that gave a value. Most of the measurements are of films or were read off figures, and three doubtful ones were left out. Other studies of three of our worst misses, which we looked for only afterwards, differ from those used by up to tenfold and lie nearer to ours, so these figures may overstate our errors up to twofold.", "with_the_phonons'_scattering": "Its phonons weren't calculated, so its stability is unchecked too.", "Hall_coefficient_at_295_K_for_assumed_scattering_1e-10_m3_C": {"r²SCAN": {"equal_mean_free_paths": {"field along a": -22.8, "field along c": 1.09, "mean": -14.8}, "equal_relaxation_times": {"field along a": -7.76, "field along c": 8.95, "mean": -2.19}}, "PBEsol": {"equal_mean_free_paths": {"field along a": -20.3, "field along c": 1.84, "mean": -12.9}, "equal_relaxation_times": {"field along a": -10.4, "field along c": 7.47, "mean": -4.42}}, "LAK": {"equal_mean_free_paths": {"field along a": -23.1, "field along c": 2.76, "mean": -14.5}, "equal_relaxation_times": {"field along a": -10.2, "field along c": 10.1, "mean": -3.46}}, "HSE06": {"equal_mean_free_paths": {"field along a": -21.1, "field along c": 1.3, "mean": -13.6}, "equal_relaxation_times": {"field along a": -8.62, "field along c": 10.5, "mean": -2.25}}, "r²SCAN with spin–orbit coupling": {"equal_mean_free_paths": {"field along a": -22.0, "field along c": 1.55, "mean": -14.2}, "equal_relaxation_times": {"field along a": -8.93, "field along c": 10.4, "mean": -2.48}}}, "its_mean_for_equal_paths": {"sign": "All 5 methods with a value have it negative, though they share that assumption.", "range_across_methods_1e-10_m3_C": 1.9, "as_percent_of_their_mean_size": 14.0}, "from_that_mean": {"r²SCAN": {"sign": "as of electrons", "Hall_density_1e22_per_cm3": 0.421, "Hall_density_per_atom": 0.0975, "Hall_mobility_for_each_nm_of_path_cm2_V_s": 2.67}, "PBEsol": {"sign": "as of electrons", "Hall_density_1e22_per_cm3": 0.484, "Hall_density_per_atom": 0.112, "Hall_mobility_for_each_nm_of_path_cm2_V_s": 2.79}, "LAK": {"sign": "as of electrons", "Hall_density_1e22_per_cm3": 0.431, "Hall_density_per_atom": 0.0996, "Hall_mobility_for_each_nm_of_path_cm2_V_s": 2.83}, "HSE06": {"sign": "as of electrons", "Hall_density_1e22_per_cm3": 0.459, "Hall_density_per_atom": 0.106, "Hall_mobility_for_each_nm_of_path_cm2_V_s": 2.43}, "r²SCAN with spin–orbit coupling": {"sign": "as of electrons", "Hall_density_1e22_per_cm3": 0.44, "Hall_density_per_atom": 0.102, "Hall_mobility_for_each_nm_of_path_cm2_V_s": 2.52}}, "by_band_in_r²SCAN_for_equal_paths": {"about": "The bands near the Fermi level, upwards in energy, but for those with next to no part. Two that a screw axis sticks together on a face of the zone count as one.", "bands": [{"percent_of_the_conductivity": 5.5, "part_of_the_mean_Hall_coefficient_1e-10_m3_C": 8.1}, {"percent_of_the_conductivity": 36.7, "part_of_the_mean_Hall_coefficient_1e-10_m3_C": 6.03}, {"percent_of_the_conductivity": 57.8, "part_of_the_mean_Hall_coefficient_1e-10_m3_C": -29.0}]}, "magnetoresistance": {"about": "The rise of the resistivity in a field, in % and to no finer than 0.001, for equal paths. It depends only on the field times the path. A mean is over fields and currents along x, y and z. These values have no lab check.", "transverse_mean": {"r²SCAN": {"100 T nm": 2.0, "1000 T nm": 54.0}, "PBEsol": {"100 T nm": 1.4, "1000 T nm": 42.0}, "LAK": {"100 T nm": 1.4, "1000 T nm": 44.0}, "HSE06": {"100 T nm": 2.0, "1000 T nm": 55.0}, "r²SCAN with spin–orbit coupling": {"100 T nm": 2.8, "1000 T nm": 61.0}}, "longitudinal_mean": {"r²SCAN": {"100 T nm": 0.57, "1000 T nm": 5.6}, "PBEsol": {"100 T nm": 0.28, "1000 T nm": 4.5}, "LAK": {"100 T nm": 0.25, "1000 T nm": 4.2}, "HSE06": {"100 T nm": 0.58, "1000 T nm": 5.5}, "r²SCAN with spin–orbit coupling": {"100 T nm": 0.37, "1000 T nm": 4.4}}, "in_r²SCAN_at_100_T_nm": {"field along x": {"current along x": 0.46, "current along y": 1.2, "current along z": 3.2}, "field along y": {"current along x": 1.2, "current along y": 0.44, "current along z": 3.1}, "field along z": {"current along x": 1.7, "current along y": 1.7, "current along z": 0.82}}}, "Fermi_surface": {"r²SCAN": {"rho_lambda_1e-16_ohm_m2": {"along a": 46.9, "along c": 87.9, "mean": 55.6}, "mean_speed_1e5_m_s": 5.53, "ballistic_conductance_1e15_S_m2": {"(0001)": 0.0937, "(10-10)": 0.147, "(11-20)": 0.147, "(10-11)": 0.146}}, "PBEsol": {"rho_lambda_1e-16_ohm_m2": {"along a": 37.7, "along c": 85.0, "mean": 46.3}, "mean_speed_1e5_m_s": 5.46, "ballistic_conductance_1e15_S_m2": {"(0001)": 0.0951, "(10-10)": 0.18, "(11-20)": 0.18, "(10-11)": 0.179}}, "LAK": {"rho_lambda_1e-16_ohm_m2": {"along a": 42.4, "along c": 88.5, "mean": 51.3}, "mean_speed_1e5_m_s": 5.7, "ballistic_conductance_1e15_S_m2": {"(0001)": 0.0938, "(10-10)": 0.161, "(11-20)": 0.161, "(10-11)": 0.161}}, "HSE06": {"rho_lambda_1e-16_ohm_m2": {"along a": 47.8, "along c": 85.0, "mean": 56.0}, "mean_speed_1e5_m_s": 6.21, "ballistic_conductance_1e15_S_m2": {"(0001)": 0.0949, "(10-10)": 0.145, "(11-20)": 0.145, "(10-11)": 0.144}}, "r²SCAN with spin–orbit coupling": {"rho_lambda_1e-16_ohm_m2": {"along a": 47.6, "along c": 88.2, "mean": 56.3}, "mean_speed_1e5_m_s": 5.43, "ballistic_conductance_1e15_S_m2": {"(0001)": 0.0925, "(10-10)": 0.145, "(11-20)": 0.145, "(10-11)": 0.145}}}, "at_0_K": {"Hall_coefficient_1e-10_m3_C": {"r²SCAN": {"equal_mean_free_paths": {"field along a": -21.9, "field along c": 0.062, "mean": -14.6}, "equal_relaxation_times": {"field along a": -8.94, "field along c": 6.65, "mean": -3.74}}, "PBEsol": {"equal_mean_free_paths": {"field along a": -20.1, "field along c": 1.76, "mean": -12.8}, "equal_relaxation_times": {"field along a": -10.4, "field along c": 7.15, "mean": -4.53}}, "LAK": {"equal_mean_free_paths": {"field along a": -22.9, "field along c": 2.75, "mean": -14.4}, "equal_relaxation_times": {"field along a": -10.7, "field along c": 9.6, "mean": -3.96}}, "HSE06": {"equal_mean_free_paths": {"field along a": -20.4, "field along c": 0.744, "mean": -13.3}, "equal_relaxation_times": {"field along a": -9.46, "field along c": 9.44, "mean": -3.16}}, "r²SCAN with spin–orbit coupling": {"equal_mean_free_paths": {"field along a": -21.5, "field along c": 1.02, "mean": -14.0}, "equal_relaxation_times": {"field along a": -9.71, "field along c": 9.67, "mean": -3.25}}}, "largest_change_of_a_component_with_finer_meshes_and_sheets_in_r²SCAN": {"equal_mean_free_paths": {"1e-10_m3_C": 0.024, "percent_of_the_largest_component": 0.1}, "equal_relaxation_times": {"1e-10_m3_C": 0.06, "percent_of_the_largest_component": 0.7}}}, "copper_calculated_likewise": {"Hall_coefficient_at_295_K_1e-10_m3_C": {"with_the_phonons'_scattering": {"r²SCAN": -0.399, "PBEsol": -0.389, "RPBE": -0.477}, "equal_mean_free_paths": {"r²SCAN": -0.357, "PBEsol": -0.358, "LAK": -0.35, "HSE06": -0.375}, "equal_relaxation_times": {"r²SCAN": -0.452, "PBEsol": -0.453, "LAK": -0.444, "HSE06": -0.472}}, "transverse_magnetoresistance_at_100_T_nm_percent": {"r²SCAN": 0.027, "PBEsol": 0.027, "LAK": 0.027, "HSE06": 0.028}}, "structure_in_r²SCAN": {"conventional_cell": {"lengths_A": [4.4548, 4.4548, 16.1586], "angles_deg": [90.0, 90.0, 120.0]}, "primitive_vectors_A": [[4.4548, 0.0, 0.0], [-2.2274, 3.858, 0.0], [0.0, 0.0, 16.1586]], "fractional_sites": [["Y", 0.0, 0.0, 0.0], ["Y", 0.0, 0.0, 0.5], ["Y", 0.0, 0.0, 0.25], ["Y", 0.0, 0.0, 0.75], ["Zn", 0.3333, 0.6667, 0.1612], ["Zn", 0.6667, 0.3333, 0.6612], ["Zn", 0.6667, 0.3333, 0.8388], ["Zn", 0.3333, 0.6667, 0.3388], ["Sn", 0.3333, 0.6667, 0.6145], ["Sn", 0.6667, 0.3333, 0.1145], ["Sn", 0.6667, 0.3333, 0.3855], ["Sn", 0.3333, 0.6667, 0.8855]]}, "run_times": ["r²SCAN relaxation of the crystal, with a search for lower electronic states, in our DFT code (12 atoms): 103 s on 32 vCPUs (Intel Xeon).", "r²SCAN Fermi sheets at 295 K, with their orbits in a magnetic field, in our DFT code (12 atoms): 89 s on 16 vCPUs (AMD EPYC).", "r²SCAN Fermi sheets at 0 K, with their orbits in a magnetic field, in our DFT code, 2 runs (12 atoms): 46 to 49 s each on 16 vCPUs (Intel Xeon).", "PBEsol Fermi sheets at 295 K, with their orbits in a magnetic field, in our DFT code (12 atoms): 58 s on 16 vCPUs (Intel Xeon).", "PBEsol Fermi sheets at 0 K, with their orbits in a magnetic field, in our DFT code (12 atoms): 20 s on 16 vCPUs (Intel Xeon).", "LAK Fermi sheets at 295 K, with their orbits in a magnetic field, in our DFT code (12 atoms): 122 s on 16 vCPUs (Intel Xeon).", "LAK Fermi sheets at 0 K, with their orbits in a magnetic field, in our DFT code (12 atoms): 16 s on 16 vCPUs (AMD EPYC).", "HSE06 Fermi sheets at 295 K, with their orbits in a magnetic field, in our DFT code (12 atoms): 139 s on 16 vCPUs (AMD EPYC).", "HSE06 Fermi sheets at 0 K, with their orbits in a magnetic field, in our DFT code (12 atoms): 106 s on 16 vCPUs (Intel Xeon).", "r²SCAN with spin–orbit coupling Fermi sheets at 295 K, with their orbits in a magnetic field, in our DFT code, in which at least one calculation stopped for want of memory: 370 s on 16 vCPUs (AMD EPYC).", "r²SCAN with spin–orbit coupling Fermi sheets at 295 K, with their orbits in a magnetic field, in our DFT code (12 atoms): 118 s on 16 vCPUs (Intel Xeon).", "r²SCAN with spin–orbit coupling Fermi sheets at 0 K, with their orbits in a magnetic field, in our DFT code (12 atoms): 129 s on 16 vCPUs (Intel Xeon).", "r²SCAN with spin–orbit coupling Fermi sheets at 295 K, for the sum over their triangles, in our DFT code (12 atoms): 230 s on 16 vCPUs (AMD EPYC)."]}